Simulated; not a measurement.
{"formula": "KBe2AsH2", "space_group": "Cmcm", "property": "relaxed structure and formation energy", "method": {"name": "r²SCAN", "program": "dft", "known_error": "On compounds other than oxides and halides in our tests, it missed measured formation enthalpies by 0.06 eV per atom and volumes by 1.6% on average. Its competing phases and elements may have used any of our builds. Put on one zero, their energies agreed within 0.13 meV per atom in nine of ten, but about one magnetic run in fifty ended in another state."}, "notes": ["A learned potential took the relaxation's first steps, and DFT finished it. No distortion of lower symmetry was looked for, except any that an order of spins or orbitals brings, so the crystal may be unstable against one.", "The hull is built from a list of measured and predicted phases of these elements, in the same method. Most of those were relaxed by a learned potential and then loosely by DFT, which in a few left the potential's cell as it was.", "The formation energy leaves out zero-point energy, which matters with so much hydrogen.", "The formation energy is relative to bcc K, hcp Be, black As (not its usual form) and H₂ molecules.", "Our list of phases has no other structure of this formula, so none was compared.", "The gap in r²SCAN is typically 20 to 30% too narrow, by our tests."], "structure": {"cell": {"a": 6.992, "b": 12.375, "c": 4.384}, "sites": [["K", "4c", 0, 0.1727, 0.25], ["Be", "8e", 0.3323, 0, 0], ["As", "4c", 0, 0.6289, 0.25], ["H", "8g", 0.2052, 0.9565, 0.25]], "relaxed_in": "r²SCAN", "before_relaxation": {"source": "a calculated one from the Alexandria database", "space_group": "Cmcm", "cell": {"a": 7.011, "b": 12.515, "c": 4.387}, "sites": [["K", "4c", 0, 0.1734, 0.25], ["Be", "8e", 0.3335, 0, 0], ["As", "4c", 0, 0.6292, 0.25], ["H", "8g", 0.2065, 0.9564, 0.25]]}}, "values": {"formation_energy_eV_per_atom": -0.395, "energy_above_hull_meV_per_atom": 0, "cohesive_energy_eV_per_atom": 3.06, "band_gap_eV": 2.77, "gap_is_direct": false, "least_direct_gap_eV": 3.04, "density_g_per_cm3": 2.35, "volume_Å3_per_atom": 15.81, "magnetic_order": "none", "dimensions_of_bonding": 3, "is_polar": false, "nearest_neighbours_Å": {"Be–H": 1.51, "Be–As": 2.26, "K–H": 3.04}, "neighbours": {"K": "6 H (2 at 3.04 and 4 at 3.07 Å), 4 As (2 at 3.29 and 2 at 3.54 Å) and 4 Be at 3.34 Å", "Be": "2 H at 1.51 Å (108° apart), 2 Be at 2.19 Å and 2 As at 2.26 Å [BeH₂As₂ tetrahedron, angles 102 to 118°]", "As": "4 Be at 2.26 Å and 4 K (2 at 3.29 and 2 at 3.54 Å)", "H": "2 Be at 1.51 Å (93° apart) and 3 K (1 at 3.04 and 2 at 3.07 Å)"}, "lowest_mixture_of_other_formulas": [{"formula": "KBeH3", "space_group": "P2_1/c", "share_of_atoms": 0.556, "formation_energy_eV_per_atom": -0.318, "structure_is_by_analogy": true}, {"formula": "KBe4As3", "space_group": "P4/mmm", "share_of_atoms": 0.444, "formation_energy_eV_per_atom": -0.357, "structure_is_from": "Alexandria"}], "energy_above_that_mixture_meV_per_atom": -60}, "notes_on_the_results": {"notes": ["Through its 2 As and 2 H, Be shares edges with 3 Be, and corners with 2 Be (Be–As–Be 90°). That count leaves out K.", "The relaxed crystal is itself among the listed phases, one from Alexandria.", "No moments survive from a start with parallel spins.", "The band gap is indirect, from Γ to the zone-boundary point k = (0, 1, 0). The least direct gap lies at the zone-boundary point k = (0, 1, 0). Here k is in the reciprocal axes of the conventional cell."]}, "run_times": {"relaxation_and_ground_state": ["The learned potential PET-MAD, first guess at the structure, which DFT may not use (12 atoms): 13 s on 4 vCPUs (Intel Xeon).", "r²SCAN single point, 2 runs (12 atoms): 10 s (192 k-points) and 12 s (48 k-points, spin-polarised) on 4 vCPUs (AMD EPYC).", "r²SCAN relaxation (12 atoms, 48 k-points, 6 steps): 10 s on 4 vCPUs (Intel Xeon).", "r²SCAN single point with band energies, 2 runs (12 atoms, 48 k-points): 6 s (bands at 8 k-points) and 14 s (bands at 72 k-points) on 4 vCPUs (AMD EPYC).", "Together these used 4.3 vCPU-minutes."]}}